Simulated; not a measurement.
{"formula": "SrAu4Bi", "space_group": "F-43m", "property": "Bader charges", "method": {"name": "r²SCAN, with Bader's analysis of the density", "program": "our DFT code", "known_error": "In our tests on over 100 crystals, our DFT code's and VASP's mean charges of an element differed by 0.01 e in the median, and by about 0.3 e at most, in perchlorates, where our DFT code's match a calculation with all the electrons."}, "notes": ["A Bader charge is not an oxidation state: in a salt it's usually smaller, and in an alloy it also counts how the atoms share the space.", "Our own script averages the atoms' charges, and gives any maximum of the density on a bond between two like atoms of a non-metal or metalloid to those atoms.", "Electrons between the atoms, as in an electride, count as an atom's unless the density has a maximum there.", "The values leave out spin–orbit coupling."], "values": {"mean_charges_e": {"Sr": 1.44, "Au": -0.39, "Bi": 0.1}, "mean_basin_volumes_Å3": {"Sr": 17.5, "Au": 21.8, "Bi": 27.8}}, "structure": {"cell": {"a": 8.089}, "sites": [["Sr", "4a", 0, 0, 0], ["Au", "16e", 0.6253, 0.6253, 0.6253], ["Bi", "4c", 0.25, 0.25, 0.25]], "relaxed_in": "r²SCAN", "starting_structure": "a calculated one, made by putting other elements into a structure from the Materials Project or the Crystallography Open Database and relaxing it with the learned potential PET-OMat"}, "ground_state": {"method": "r²SCAN", "program": "our DFT code", "energy_above_hull_meV_per_atom": 28, "magnetic_order": "none"}, "notes_on_the_results": {"notes": ["The remaining notes are on the crystal's structure and ground state.", "Spin–orbit coupling takes the ground state's density of states at the Fermi level from 0.35 to 0.48 per eV per atom."]}, "run_times": {"this_property": ["Our DFT code, r²SCAN single point with Bader charges (6 atoms, 9×9×9 k-mesh): 12 s on 4 vCPUs (AMD EPYC)."]}}